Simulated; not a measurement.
{"title": "H* + H* → H₂(g), at two bonded surface atoms (Al–H and N–H) on AlN(11-20)", "sort": "recombinative desorption", "process": "epitaxy on AlN from the vapour, or its doping, pretreatment or contamination", "equation": "H* + H* → H₂(g)", "surface": "AlN(11-20): the unreconstructed a-plane. It is clean but for the reacting site. The site is two bonded surface atoms (Al and N), which each bear H. In the equation, * marks a group on the surface.", "series": [{"series": "recombinative desorption, as the face changes (reaction: H* + H* → H₂(g); crystal: AlN; cover of the other sites: none; at two bonded surface atoms (Al–H and N–H))", "what_changes": "the face", "here": "(11-20)"}, {"series": "recombinative desorption, as the crystal changes (reaction: H* + H* → H₂(g); face: (11-20); cover of the other sites: none; site: two bonded surface atoms)", "what_changes": "the crystal", "here": "AlN, at two bonded surface atoms (Al–H and N–H)"}, {"series": "recombinative desorption, as the reaction changes (crystal: AlN; face: (11-20); cover of the other sites: none; site: two bonded surface atoms)", "what_changes": "the reaction", "here": "H* + H* → H₂(g), at two bonded surface atoms (Al–H and N–H)"}], "method": {"slab": "The slab has 5 atomic layers, and was built at the bulk's r²SCAN+rVV10 lattice constants. Its lowest layer is held, as is the underside's ending of H. The top's reconstruction and cover were chosen, and weren't tested against others. For this record DFT relaxed all but the 32 held atoms of the slab's 98 (Al₄₀N₄₀H₁₈), in a periodic cell of 10.75 by 9.95 Å at 90° (1.07 nm²) that is 22.5 Å high.", "dft": "Plane-wave PAW DFT in our DFT code, with a cutoff of 510 eV (around which the plane waves fade out), a 2×2 mesh of k-points shifted from Γ by 0.5 and 0.5 of a step, Gaussian smearing of 0.02 eV and a dipole correction. Each gas is one molecule in a box, at the same cutoff. Structures were converged on r²SCAN+rVV10's own forces, to 0.03 eV/Å unless a doubt says otherwise, by our optimiser, in which a learned potential only chooses the next point. Each energy is then a single point with a search for lower electronic states, magnetic ones included. The values in HSE06-D3(BJ), rev-vdW-DF2, RPBE and ωB97M-V are such single points on r²SCAN+rVV10's structures, and not those methods' own minima or saddles. RPBE has no dispersion term, so can put a state that dispersion binds, as it does a large adsorbed molecule, far too high.", "search": "Paths were searched with the potential PET-MAD (PET-MAD-S 1.6, learned from r²SCAN without spin), with D3(BJ) added. From 1 choice of reacting atoms it relaxed 95 poses with the bonds half made, tried to climb from 1 of them to saddles, and drove the bonds from 10 other starts, and found 11 paths, repeats included. One of the lowest paths was then tried in DFT. Each saddle has a negative curvature in DFT, and was followed down on both sides. A lower path, or another reaction altogether, may exist.", "zero_point_terms": "They are harmonic, from the vibrations of 8 atoms at and around the reacting bonds, with all the others held. Each is for r²SCAN+rVV10's own states, and needn't suit a method whose value is between others.", "warnings": "The optimiser's points go through the program's interface for dynamics, which can warn of a trajectory's energy whenever the search jumps to an unrelated structure. A real change of electronic state at a given structure shows against its single point, and is then listed as a doubt."}, "known_errors": ["This sort of step missed our check against measurements. Against 6 measured barriers to the desorption of H₂ from Si, Ge and diamond, and of HCl and HBr from Ge, with zero-point terms added and the lowest of our mechanisms for each, r²SCAN+rVV10 was off by 0.33 eV on average (15% of their mean size), and too high in 4. On the same structures the error was 0.34 eV (15%) in HSE06-D3(BJ), 0.43 eV (19%) in rev-vdW-DF2, 0.49 eV (21%) in RPBE. Of 8 differences over 0.3 eV between those cases, r²SCAN+rVV10 had the right sign in 8, and was off by 0.63 eV (39%) on average. Most of the references rest on desorption peaks with an assumed prefactor, and are uncertain by about 15%. The largest misses, on diamond, are each for one mechanism. ", "In 94 random steps of this kind, a second search with two to four times the tries found a path more than 0.1 eV lower, or one with no barrier, in 6, where barriers averaged 1.0 eV. Six slower ones hadn't ended, and neither search can find a mechanism that wasn't among its routes.", "On our structures, mostly of non-metals, VASP's single points repeated 133 of r²SCAN+rVV10's barriers to 0.008 eV on average (1% of their mean size), and 159 reaction energies to 0.012 eV (1%). A finer k-mesh moved such values by under 0.01 eV on average (under 1%), and by 0.17 eV at most.", "Energies are electronic ones, extrapolated to no smearing, with no zero-point, thermal or entropy terms and no spin–orbit coupling. They hold for this slab and coverage, and the slab's size wasn't varied for this case."], "reacting_bonds": {"site_and_mechanism": "the two groups join and leave", "bonds_to_form": ["H97–H98"], "bonds_to_break": ["Al10–H97", "N7–H98"]}, "outcome": "One saddle was found on the path.", "values": [{"quantity": "barrier", "definition": "The energy of the saddle less that of the surface before the step.", "eV": {"r²SCAN+rVV10": 1.5, "HSE06-D3(BJ)": 1.57, "rev-vdW-DF2": 1.48, "RPBE": 1.47, "ωB97M-V": 1.71}, "agreement": "The slab's 4 methods with dispersion span 0.23 eV, or 15% of r²SCAN+rVV10's value.", "zero_point_term_to_add_eV": {"r²SCAN+rVV10": -0.1}}, {"quantity": "reverse barrier", "definition": "The energy of the saddle less that of the path's end.", "eV": {"r²SCAN+rVV10": 0.84, "HSE06-D3(BJ)": 0.85, "rev-vdW-DF2": 0.86, "RPBE": 0.87, "ωB97M-V": 1.02}, "agreement": "The slab's 4 methods with dispersion span 0.18 eV, or 21% of r²SCAN+rVV10's value.", "zero_point_term_to_add_eV": {"r²SCAN+rVV10": -0.02}}, {"quantity": "reaction energy", "definition": "The energy of the products apart less that of the surface before the step. It's negative where the step releases energy. The surface after is the lowest of 2 relaxed forms.", "eV": {"r²SCAN+rVV10": 0.89, "HSE06-D3(BJ)": 0.99, "rev-vdW-DF2": 0.79, "RPBE": 0.6, "ωB97M-V": 0.93}, "agreement": "The slab's 4 methods with dispersion agree on the sign, and span 0.20 eV, or 22% of r²SCAN+rVV10's value. RPBE, without dispersion, has the same sign as r²SCAN+rVV10.", "zero_point_term_to_add_eV": {"r²SCAN+rVV10": -0.2}}, {"quantity": "reaction energy before anything leaves", "definition": "The energy of the path's end less that of the surface before the step.", "eV": {"r²SCAN+rVV10": 0.65, "HSE06-D3(BJ)": 0.72, "rev-vdW-DF2": 0.61, "RPBE": 0.6, "ωB97M-V": 0.69}, "agreement": "The slab's 4 methods with dispersion agree on the sign, and span 0.11 eV, or 17% of r²SCAN+rVV10's value. RPBE, without dispersion, has the same sign as r²SCAN+rVV10.", "zero_point_term_to_add_eV": {"r²SCAN+rVV10": -0.08}}, {"quantity": "desorption energy of what leaves", "definition": "The energy of the products apart less that of the path's end. It includes the surface's relaxation afterwards, and no barrier to it was searched for.", "eV": {"r²SCAN+rVV10": 0.24, "HSE06-D3(BJ)": 0.27, "rev-vdW-DF2": 0.17, "RPBE": 0.0, "ωB97M-V": 0.24}, "agreement": "The slab's 4 methods with dispersion agree on the sign, and span 0.10 eV, or 42% of r²SCAN+rVV10's value.", "zero_point_term_to_add_eV": {"r²SCAN+rVV10": -0.12}}], "rate_constants": {"about": "log₁₀ of rates in s⁻¹ over one saddle at one site, by harmonic transition-state theory. Each takes its method's energies, and r²SCAN+rVV10's quantum vibrations of the atoms that the zero-point terms cover, with those under 50 cm⁻¹ raised to that. The spread is that of the methods with dispersion. It isn't the whole error, since tunnelling, other paths, anharmonic motion and the other atoms' entropy are left out. None is given where a barrier is too low for the theory, or from a molecule that the method binds by under 3kT. They haven't been checked against measurements, and aren't rates of growth or etching.", "tables": [{"of": "From the surface before the step over the saddle.", "rates": [{"celsius": 1100, "log10_per_second": {"r²SCAN+rVV10": 7.8, "HSE06-D3(BJ)": 7.6, "rev-vdW-DF2": 7.9, "RPBE": 7.9, "ωB97M-V": 7.1}, "spread_in_decades": 0.8}, {"celsius": 1350, "log10_per_second": {"r²SCAN+rVV10": 8.6, "HSE06-D3(BJ)": 8.4, "rev-vdW-DF2": 8.7, "RPBE": 8.7, "ωB97M-V": 8.0}, "spread_in_decades": 0.7}, {"celsius": 1600, "log10_per_second": {"r²SCAN+rVV10": 9.2, "HSE06-D3(BJ)": 9.0, "rev-vdW-DF2": 9.3, "RPBE": 9.3, "ωB97M-V": 8.7}, "spread_in_decades": 0.6}]}]}, "states": {"about": "All of these are r²SCAN+rVV10's, unless a key names another method. An atom's number is its place in the cell, and a bonded neighbour is any atom within about 1.3 times the sum of the covalent radii, which at a saddle can be a mere contact. Energies count from the surface before the step, with any arriving gas far away. An imaginary wavenumber is from DFT's curvature along a direction that the optimiser's model gave, so its size is a lower limit. Stiff vibrations are the harmonic ones above 1300 cm⁻¹, of the atoms around the reacting bonds alone. A slab's gap and edges are those of the whole thin slab at its k-points, surface states and underside included, so they aren't the material's own. Those points omit Γ, so they can overstate even the slab's gap, and serve only to compare states. Where a molecule has no bound empty level, its LUMO is a state of its box. The dipole is the whole cell's, and is positive where its positive end is on top.", "in_order": [{"state": "the surface before the step", "is": "a minimum", "energy_eV": 0.0, "lengths_Å": {"H97–H98": 2.98, "Al10–H97": 1.59, "N7–H98": 1.02}, "stiff_vibrations_per_cm": [1886, 3462], "bonded_neighbours_Å": {"N7": "H98 1.02, Al5 1.85, Al25 1.92, Al10 2.00", "Al10": "H97 1.59, N12 1.83, N24 1.94, N7 2.00", "H97": "Al10 1.59", "H98": "N7 1.02"}, "bader_charges_e": {"N7": -2.04, "Al10": 2.44, "H97": -0.77, "H98": 0.36}, "gap_eV": {"r²SCAN+rVV10": 3.45, "HSE06-D3(BJ)": 4.18}, "band_edges_from_the_vacuum_eV": {"r²SCAN+rVV10": {"highest_filled": -5.73, "lowest_empty": -2.28}, "HSE06-D3(BJ)": {"highest_filled": -6.22, "lowest_empty": -2.04}}, "dipole_e_Å": 0.7}, {"state": "the path's start", "is": "a minimum", "energy_eV": 0.0, "lengths_Å": {"H97–H98": 2.98, "Al10–H97": 1.59, "N7–H98": 1.02}}, {"state": "the saddle", "is": "a saddle", "energy_eV": 1.5, "lengths_Å": {"H97–H98": 1.03, "Al10–H97": 1.77, "N7–H98": 1.4}, "angles_deg": {"Al10–H97–H98": 71, "N7–H98–H97": 147}, "imaginary_wavenumber_per_cm": 1299, "stiff_vibrations_per_cm": [1694, 1833], "bonded_neighbours_Å": {"N7": "Al5 1.81, Al25 1.87, Al10 1.90", "Al10": "H98 1.73, H97 1.77, N12 1.79, N24 1.87, N7 1.90", "H97": "Al10 1.77", "H98": "Al10 1.73"}, "bader_charges_e": {"N7": -2.26, "Al10": 2.48, "H97": -0.51, "H98": 0.28}, "gap_eV": {"r²SCAN+rVV10": 3.94, "HSE06-D3(BJ)": 4.67}, "dipole_e_Å": 0.75}, {"state": "the path's end", "is": "a minimum", "energy_eV": 0.65, "lengths_Å": {"H97–H98": 0.76, "Al10–H97": 2.1, "N7–H98": 2.88}, "stiff_vibrations_per_cm": [4102], "bonded_neighbours_Å": {"N7": "Al5 1.78, Al10 1.80, Al25 1.85", "Al10": "N12 1.79, N7 1.80, N24 1.86", "H97": "H98 0.76", "H98": "H97 0.76"}, "bader_charges_e": {"N7": -2.43, "Al10": 2.47, "H97": -0.05, "H98": 0.01}, "gap_eV": {"r²SCAN+rVV10": 4.05, "HSE06-D3(BJ)": 4.76}, "dipole_e_Å": 0.9}, {"state": "the surface after the step", "is": "a minimum", "bonded_neighbours_Å": {"N7": "Al5 1.78, Al10 1.79, Al25 1.85", "Al10": "N12 1.78, N7 1.79, N24 1.85"}, "bader_charges_e": {"N7": -2.44, "Al10": 2.44}, "gap_eV": {"r²SCAN+rVV10": 4.04, "HSE06-D3(BJ)": 4.74}, "band_edges_from_the_vacuum_eV": {"r²SCAN+rVV10": {"highest_filled": -6.03, "lowest_empty": -1.99}, "HSE06-D3(BJ)": {"highest_filled": -6.51, "lowest_empty": -1.76}}, "dipole_e_Å": 0.8}, {"state": "the leaving gas", "is": "a molecule of H₂", "lengths_Å": {"H97–H98": 0.74}, "stiff_vibrations_per_cm": [4433], "bonded_neighbours_Å": {"H97": "H98 0.74", "H98": "H97 0.74"}, "bader_charges_e": {"H97": 0.0, "H98": 0.0}, "homo_lumo_gap_eV": {"r²SCAN+rVV10": 10.91, "HSE06-D3(BJ)": 11.49}}]}, "structures": {"about": "Positions in Å of the reacting groups and the atoms that hold them, with the vacuum along +z. The slab is periodic in its plane, so two bonded atoms may be printed a cell apart. The minima and saddles are r²SCAN+rVV10's.", "the path's start": "Al5 4.65 2.52 13.31; N7 4.48 4.35 13.51; Al10 6.35 5.04 13.65; N12 6.24 6.86 13.47; N24 7.14 4.39 12.00; Al25 3.57 5.01 11.96; H97 6.93 4.49 15.02; H98 4.03 4.64 14.38", "the saddle": "Al5 4.63 2.55 13.29; N7 4.47 4.33 13.51; Al10 6.23 5.07 13.45; N12 6.26 6.86 13.46; N24 7.17 4.39 11.99; Al25 3.57 4.99 12.01; H97 6.12 4.57 15.14; H98 5.20 4.44 14.70", "the path's end": "Al5 4.63 2.60 13.32; N7 4.48 4.36 13.49; Al10 6.13 5.07 13.37; N12 6.27 6.85 13.49; N24 7.16 4.39 11.97; Al25 3.58 4.98 12.00; H97 7.24 4.58 15.08; H98 6.94 3.90 14.92"}, "run_times": ["relaxations with the learned potential PET-MAD and D3(BJ) (98 atoms): 48 s on 8 vCPUs (AMD EPYC).", "search for the step's paths with the learned potential PET-MAD and D3(BJ) (98 atoms): 560 s on 16 vCPUs (AMD EPYC).", "r²SCAN+rVV10 relaxation in our DFT code, with the learned potential PET-MAD choosing the steps, 3 runs (96 to 98 atoms): 53 to 112 s each on 16 vCPUs (AMD EPYC 9755, Intel Xeon).", "r²SCAN+rVV10 single point in our DFT code, with a search for lower electronic states, 7 runs (96 to 98 atoms): 50 to 137 s each on 16 vCPUs (AMD EPYC, Intel Xeon).", "r²SCAN+rVV10 search for saddles and their ends in our DFT code, with the learned potential PET-MAD choosing the steps (98 atoms): 250 s on 16 vCPUs (AMD EPYC).", "r²SCAN+rVV10 relaxation of a molecule in our DFT code, with the learned potential PET-MAD choosing the steps (2 atoms): 31 s on 8 vCPUs (Intel Xeon).", "r²SCAN+rVV10 single point of a molecule in our DFT code, with a search for lower electronic states (2 atoms): 35 s on 8 vCPUs (Intel Xeon).", "rev-vdW-DF2 single point of a molecule in our DFT code, with a search for lower electronic states (2 atoms): 9 s on 8 vCPUs (AMD EPYC).", "RPBE single point of a molecule in our DFT code, with a search for lower electronic states (2 atoms): 14 s on 8 vCPUs (Intel Xeon).", "HSE06-D3(BJ) single point of a molecule in our DFT code, with a search for lower electronic states (2 atoms): 17 s on 8 vCPUs (Intel Xeon).", "ωB97M-V single point of a molecule in our DFT code, with a search for lower electronic states (2 atoms): 51 s on 8 vCPUs (Intel Xeon).", "rev-vdW-DF2 single point in our DFT code, with a search for lower electronic states (98 atoms): 103 s on 16 vCPUs (Intel Xeon).", "RPBE single point in our DFT code, with a search for lower electronic states (98 atoms): 57 s on 16 vCPUs (AMD EPYC).", "HSE06-D3(BJ) single point in our DFT code, with a search for lower electronic states (98 atoms): 188 s on 16 vCPUs (AMD EPYC 9R45).", "ωB97M-V single point in our DFT code, with a search for lower electronic states (98 atoms): 2,027 s on 16 vCPUs (Intel Xeon).", "rev-vdW-DF2 single points on 3 structures in our DFT code, with a search for lower electronic states (98 atoms): 111 s on 16 vCPUs (AMD EPYC).", "RPBE single points on 3 structures in our DFT code, with a search for lower electronic states (98 atoms): 152 s on 16 vCPUs (Intel Xeon).", "HSE06-D3(BJ) single points on 3 structures in our DFT code, with a search for lower electronic states (98 atoms): 998 s on 16 vCPUs (Intel Xeon).", "ωB97M-V single points on 3 structures in our DFT code, with a search for lower electronic states (98 atoms): 6,474 s on 16 vCPUs (Intel Xeon).", "r²SCAN+rVV10 force constants by finite differences in our DFT code, 4 runs (96 to 98 atoms): 260 to 722 s each on 16 vCPUs (AMD EPYC, Intel Xeon).", "r²SCAN+rVV10 force constants by finite differences in our DFT code (2 atoms): 21 s on 8 vCPUs (AMD EPYC)."]}